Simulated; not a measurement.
{"formula": "MgAu14Sn", "space_group": "Amm2", "property": "plasma frequency and Fermi velocity", "method": {"name": "r²SCAN", "program": "The DFT code and BoltzTraP2 26.3.1", "known_error": "In our tests on 28 metals, its plasma frequencies missed the measured ones by 13% in the median and were mostly too high, most of all in the magnets Fe and FeSn, at 1.7 and 2.6 times the measured."}, "notes": ["BoltzTraP2 interpolated the bands from 2288 irreducible k-points. The sums over the Fermi surface are at 300 K, without spin–orbit coupling. The plasma frequency is Drude's, unscreened. All electrons are taken to have one mean free path λ, which isn't calculated. Correlations that make electrons heavier are left out."], "structure": {"cell": {"a": 9.529, "b": 5.973, "c": 10.026}, "sites": [["Mg", "2a", 0, 0, 0], ["Au", "2b", 0.5, 0, -0.0038], ["Au", "2b", 0.5, 0, 0.4971], ["Au", "4c", 0.2464, 0, 0.8289], ["Au", "4c", 0.2557, 0, 0.3266], ["Au", "4d", 0, 0.2468, 0.252], ["Au", "4e", 0.5, 0.2461, 0.7462], ["Au", "8f", 0.2477, 0.2456, 0.077], ["Sn", "2a", 0, 0, 0.5036]], "relaxed_in": "r²SCAN", "starting_structure": "a calculated one from the Alexandria database"}, "values": {"plasma_frequency_eV": 5.81, "rms_fermi_velocity_1e5_m_per_s": 8.77, "resistivity_times_mean_free_path_1e-16_ohm_m2": 13.8, "lowest_plasma_frequency_eV": 5.54, "highest_plasma_frequency_eV": 6.02, "resistivity_times_mean_free_path_along_best_axis_1e-16_ohm_m2": 13.2, "resistivity_times_mean_free_path_along_worst_axis_1e-16_ohm_m2": 14.7}, "ground_state": {"method": "r²SCAN", "program": "dft", "energy_above_hull_meV_per_atom": 50, "magnetic_order": "none"}, "notes_on_the_results": {"notes": ["The plasma frequency is 6.02 eV along c, 5.86 along a and 5.54 along b, with a root mean square of 5.81. On their own k-mesh, these sums have 0.30 states per eV and atom at the Fermi level.", "The resistivity times λ is 13.2 × 10⁻¹⁶ Ω m² along c, 13.6 along a and 14.7 along b, with a harmonic mean of 13.8."]}, "run_times": {"this_property": ["r²SCAN single point with band energies, 13 runs (16 atoms, 180 k-points): from 29 s (bands at 144 k-points) to 3.2 min (bands at 572 k-points) on 16 vCPUs, summing to 26 min.", "BoltzTraP2, band interpolation and Boltzmann transport, 5 runs (16 atoms, 6 bands): from 6 s (60 irreducible k-points) to 34 s (2,288 irreducible k-points) on 4 vCPUs (Intel Xeon), summing to 75 s.", "Together these used 7.1 vCPU-hours."]}}